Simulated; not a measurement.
{"formula": "InSn2S4", "space_group": "Cmmm", "property": "Bader charges", "method": {"name": "r²SCAN, with Bader's analysis of the density", "program": "our DFT code", "known_error": "In our tests on over 100 crystals, our DFT code's and VASP's mean charges of an element differed by 0.01 e in the median, and by about 0.3 e at most, in perchlorates, where our DFT code's match a calculation with all the electrons."}, "notes": ["A Bader charge is not an oxidation state: in a salt it's usually smaller, and in an alloy it also counts how the atoms share the space.", "Our own script averages the atoms' charges, and gives any maximum of the density on a bond between two like atoms of a non-metal or metalloid to those atoms.", "Electrons between the atoms, as in an electride, count as an atom's unless the density has a maximum there.", "The values leave out spin–orbit coupling."], "structure": {"cell": {"a": 8.021, "b": 10.921, "c": 3.864}, "sites": [["In", "2a", 0, 0, 0], ["Sn", "4f", 0.25, 0.25, 0.5], ["S", "4h", 0.2261, 0, 0.5], ["S", "4i", 0, 0.2465, 0]], "relaxed_in": "r²SCAN", "starting_structure": "a calculated one from the Alexandria database"}, "values": {"mean_charges_e": {"In": 1.42, "Sn": 1.22, "S": -0.97}, "mean_basin_volumes_Å3": {"In": 15.3, "Sn": 19.6, "S": 28.4}}, "ground_state": {"method": "r²SCAN", "program": "our DFT code", "energy_above_hull_meV_per_atom": 58, "magnetic_order": "none"}, "run_times": {"this_property": ["Our DFT code, r²SCAN single point with Bader charges (7 atoms, 528 k-points): 16 s on 4 vCPUs (AMD EPYC)."]}}